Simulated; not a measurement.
{"step": "N(CH3)2* → CH3NCH2* + H*", "face": "Al₃Sc(111)", "about": "Part of a network of reactions for the thermal atomic layer deposition of Al3Sc on itself. The slab was cut from the crystal at rev-vdW-DF2's lattice (a = 4.094 Å), and is 7.3 Å thick, with its lowest 50% of atoms held and Al and Sc outermost. In rev-vdW-DF2 it had the lowest surface energy of 9 endings of 5 low-index faces that aren't polar, each in its smallest cell, at chemical potentials midway between those of the film's equilibria with its two neighbouring solids. In rev-vdW-DF2's tests of this slab with Cl, CO and an adatom, a finer k-mesh than the energies' moved an energy of adsorption by up to 0.03 eV (2.3%), a wider cell (where the site was the same) by 0.04 eV (2.8%), and more held layers by 0.11 eV (7.6%), where the percentages are of those energies' mean size.", "method": "Plane-wave PAW DFT in our DFT code. rev-vdW-DF2 made the structures and vibrations, from starts that learned potentials proposed, and r²SCAN+rVV10, optB88-vdW and RPBE are single points on those structures. optB88-vdW is close kin to rev-vdW-DF2, so their agreement shows little, and RPBE has no dispersion, so it binds large fragments too weakly. A star marks what is adsorbed. Each fragment is alone in its cell on a clean face, where a film that grows is crowded and rough. Energies are electronic, with no zero-point energy unless they say so. The slab is Al48Sc16, with its lowest 32 atoms held, in a cell of 1.16 nm² by 25 Å, with a dipole correction. Its k-mesh is 2×2 shifted for structures and 3×3 shifted for energies, which are extrapolated from a Gaussian smearing of 0.2 eV. Each energy had a search for lower electronic states. rev-vdW-DF2's also tested for a magnet, and the other methods have spin only where it found one. Wavenumbers are with the slab held still, so by the reduced mass the stretch of a bond to one of its atoms is too low, by up to about half where that atom is much the lighter. Reactants and products are each at their lowest found, and apart, from runs that aren't among those timed here. Atoms count as bonded within 1.22 times the sum of their covalent radii plus 0.1 Å, and hollows of different stacking aren't told apart.", "search": "The learned potential PET-MAD began 18 scans and 40 guesses with the bonds half made, and refined the lowest, which it also tried at 24 other places. Another learned potential climbed from 32 copies of the lowest tops. DFT tried 3 of the lowest paths, and a lower one may exist. Moves between sites and conformers are taken to be faster than the step. One calculator jumped between all these structures, which is the likely cause of any warning on its trajectory's energy.", "known_errors": ["Against 15 barriers of small molecules on Ru, Rh, Ir and NiAl, derived from measurements (three are those of functionals that match molecular beams, one of them RPBE), the mean absolute error was 0.41 eV (46% of the mean size) in rev-vdW-DF2, 0.50 (55%) in r²SCAN+rVV10, 0.35 (39%) in optB88-vdW and 0.16 (18%) in RPBE. On average rev-vdW-DF2 put the 7 from the gas 0.56 eV (77%) too low, the 5 splittings on the surface 0.29 eV (31%) too low and the 3 recombinations 0.28 eV (22%) too high. In rev-vdW-DF2, 29 differences between them of over 0.2 eV (0.87 on average) were 58% off, and 86% had the right sign. So rev-vdW-DF2 missed our pass mark (0.2 eV and 25%, with differences under 50% off and 85% right in sign). RPBE met it. Trends between faces are barely tested. No measured case had a halogen, a precursor or a large ligand, or was on Mo or a silicide.", "A random 162 steps were searched again on PET-MAD alone, about three times as hard and from another seed. In rev-vdW-DF2 its top was over 0.1 eV lower (about 14% of a typical barrier) in 24, and that much higher in 11. Only 10 of the lower ones were converged saddles that lead to the products, and those were at most 0.5 eV lower.", "As a test of the program alone, VASP made r²SCAN+rVV10 single points on the same structures for 1099 steps of smaller fragments without spin. Its barriers differed from our DFT code's by a mean 0.004 eV (0.6% of their mean size), and by at most 0.03."], "outcome": "The top is a saddle that was converged on DFT's forces, with a negative curvature along its mode. DFT relaxations from its two sides gave the structures before and after it. Those could stop at 0.05 eV/Å, so either may be a shelf and no true minimum.", "top_above_the_reactants_eV": {"rev-vdW-DF2": 0.77, "r²SCAN+rVV10": 0.83, "optB88-vdW": 0.81, "RPBE": 0.92, "range": "0.15 eV, 18% of their mean size (0.06 eV without RPBE)"}, "reaction_energy_eV": {"rev-vdW-DF2": -0.46, "r²SCAN+rVV10": -0.55, "optB88-vdW": -0.45, "RPBE": -0.24, "range": "0.31 eV, 73% of their mean size (0.10 eV without RPBE)", "signs": "agree"}, "rates": {"about": "By transition-state theory, at kT/h over the highest in free energy of the top and the two sides, with no tunnelling, diffusion or count of equivalent paths. Where two fragments meet, a constant is per site, and is to be multiplied by both coverages. The adsorbate's atoms vibrate harmonically on a rigid slab, with imaginary modes and those under 50 cm⁻¹ raised to that, which understates the entropy of what is loosely bound.", "°C": [200, 300, 400], "forward": {"rev-vdW-DF2_zero_point_change_to_the_top_eV": -0.18, "rev-vdW-DF2_prefactor_over_the_top_at_300_°C_per_s": "3.3e+12", "log10_rate_constant_per_s": {"rev-vdW-DF2": [6.2, 7.3, 8.2], "r²SCAN+rVV10": [5.5, 6.8, 7.7], "optB88-vdW": [5.7, 7.0, 7.9], "RPBE": [4.6, 6.0, 7.1], "range": [1.6, 1.3, 1.1], "range_without_RPBE": [0.7, 0.5, 0.5]}}, "backward": {"rev-vdW-DF2_zero_point_change_to_the_top_eV": -0.02, "rev-vdW-DF2_prefactor_over_the_top_at_300_°C_per_s": "1.3e+13", "log10_rate_constant_per_s": {"rev-vdW-DF2": [0.2, 2.5, 4.1], "r²SCAN+rVV10": [-1.5, 1.1, 2.9], "optB88-vdW": [-0.2, 2.2, 3.9], "RPBE": [0.9, 3.1, 4.6], "range": [2.4, 2.0, 1.7], "range_without_RPBE": [1.7, 1.4, 1.2]}}}, "in_rev-vdW-DF2": {"apart": {"N(CH3)2*": "N to 1 Al and 1 Sc", "CH3NCH2*": "C to 1 Al and 1 Sc; N to 1 Al and 1 Sc", "H*": "H to 2 Al and 1 Sc"}, "along_the_path": {"before": {"eV_against_the_top_on_the_structures_mesh": -0.73, "parting_C1–H3_Å": 1.12, "bonded": "C to 1 Sc; N to 1 Al and 1 Sc"}, "top": {"eV_against_the_top_on_the_structures_mesh": 0.0, "parting_C1–H3_Å": 1.75, "bonded": "C to 1 Sc; H to 1 Al and 1 Sc; N to 1 Al and 1 Sc"}, "after": {"eV_against_the_top_on_the_structures_mesh": -0.97, "parting_C1–H3_Å": 2.96, "bonded": "C to 1 Al and 1 Sc; H to 2 Al and 1 Sc; N to 1 Al and 1 Sc"}}, "at_the_top": {"bonds_to_the_slab_Å": {"C1–Sc(s)": [2.43], "H3–Al(s)": [1.88], "H3–Sc(s)": [1.95], "N5–Al(s)": [1.98], "N5–Sc(s)": [2.32]}, "own_bonds_Å": {"C1–H2": 1.1, "C1–H4": 1.1, "C1–N5": 1.4, "N5–C6": 1.48, "C6–H7": 1.1, "C6–H8": 1.1, "C6–H9": 1.1}, "bader_charge_e": -1.38, "bader_charges_e": {"C1": 0.2, "H2": 0.01, "H3": -0.54, "H4": 0.04, "N5": -1.4, "C6": 0.3, "H7": -0.01, "H8": 0.01, "H9": 0.01}, "work_function_eV": {"clean": 4.43, "with_it": 3.92}, "d_band_centre_of_the_bonded_atoms_when_clean_eV": 1.95, "largest_move_of_a_slab_atom_Å": 0.32, "wavenumbers_cm-1": "699i 115 129 190 223 241 257 395 471 503 761 925 986 1064 1087 1176 1198 1297 1388 1416 1428 1437 2895 2930 2964 2970 3011", "structure_Å": "C1 0.00 0.00 2.07; H2 -1.10 0.08 2.10; H3 0.21 1.48 1.15; H4 0.48 0.45 2.95; N5 0.56 -1.21 1.64; C6 1.44 -1.83 2.64; H7 1.96 -2.70 2.20; H8 2.21 -1.12 2.99; H9 0.85 -2.18 3.50; Sc(s) 1.24 0.29 0.00; Al(s) -0.13 2.88 -0.06; Al(s) -0.24 -2.25 0.15"}}, "run_times": ["a search for a fragment's poses with the learned potential PET-MAD (73 atoms): 605 s on 16 vCPUs (AMD EPYC).", "a search for a step's saddles with the learned potential PET-MAD (73 atoms): 1,002 s on 16 vCPUs (AMD EPYC).", "rev-vdW-DF2 search for a saddle and its ends in our DFT code, with the learned potential PET-MAD choosing the steps (73 atoms): 398 s on 16 vCPUs (AMD EPYC).", "rev-vdW-DF2 relaxation of a slab in our DFT code (64 atoms): 17 s on 16 vCPUs (AMD EPYC).", "rev-vdW-DF2 single point on a slab in our DFT code, with a search for lower electronic states, 3 runs (64 to 73 atoms): 14 to 118 s each on 16 vCPUs (AMD EPYC).", "r²SCAN+rVV10 single point on a slab in our DFT code, with a search for lower electronic states, 2 runs (64 to 73 atoms): 59 to 114 s each on 16 vCPUs (AMD EPYC).", "optB88-vdW single point on a slab in our DFT code, with a search for lower electronic states, 2 runs (64 to 73 atoms): 23 to 27 s each on 16 vCPUs (AMD EPYC).", "RPBE single point on a slab in our DFT code, with a search for lower electronic states, 2 runs (64 to 73 atoms): 12 to 30 s each on 16 vCPUs (AMD EPYC).", "searches for saddles and their ends with a learned potential, and not DFT (73 atoms): 18 s on one shared H100.", "rev-vdW-DF2 force constants of an adsorbate by finite differences in our DFT code, 2 runs (73 atoms): 235 to 252 s each on 16 vCPUs (AMD EPYC)."]}